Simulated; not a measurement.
{"formula": "ZrCo2Zn20", "space_group": "Fd-3m", "property": "relaxed structure and formation energy", "method": {"name": "r²SCAN", "program": "dft", "known_error": "On alloys and other crystals with few anions or none in our tests, it missed measured formation enthalpies by 0.05 eV per atom and volumes by 1.5% on average. Its competing phases and elements may have used any of our builds. Put on one zero, their energies agreed within 0.13 meV per atom in nine of ten, but about one magnetic run in fifty ended in another state."}, "notes": ["A learned potential took the relaxation's first steps, and DFT finished it. No distortion of lower symmetry was looked for, except any that an order of spins or orbitals brings, so the crystal may be unstable against one.", "The hull is built from a list of measured and predicted phases of these elements, in the same method. Most of those were relaxed by a learned potential and then loosely by DFT, which in a few left the potential's cell as it was.", "In our tests the cohesive energies of 22 transition metals missed by 0.4 eV per atom on average, and a compound carries its elements' errors in proportion.", "The states at the Fermi level are averaged over about 0.1 eV.", "A label such as Zn1 counts that element's sites, in the structure's order.", "The formation energy is relative to ω-Zr (lower in r²SCAN than its usual form), ferromagnetic fcc Co (lower in r²SCAN than its usual form) and hcp Zn.", "Our list of phases has no other structure of this formula, so none was compared.", "r²SCAN puts the magnetic metals Cr, Fe and Co too low in energy beside many of their compounds, so one that has been made can seem unstable, most of all where that element is among its competing phases. In our tests, the formation energies of CoSb, Co₂P, Zr₂Co, HfCo₂, FeGe, FeSi and Cr₃Si lay about 0.1 to 0.2 eV per atom above measured ones, but those of Pt's alloys with Cr or Fe (CrPt₃, FePt, FePt₃ and Fe₃Pt) lay about as far below."], "structure": {"origin_choice": 2, "cell": {"a": 13.699}, "sites": [["Zr", "8a", 0.125, 0.125, 0.125], ["Co", "16d", 0.5, 0.5, 0.5], ["Zn", "16c", 0, 0, 0], ["Zn", "48f", 0.4885, 0.125, 0.125], ["Zn", "96g", 0.0595, 0.0595, 0.3246]], "relaxed_in": "r²SCAN", "before_relaxation": {"source": "a calculated one from the Materials Project", "space_group": "Fd-3m", "origin_choice": 2, "cell": {"a": 13.921}, "sites": [["Zr", "8a", 0.125, 0.125, 0.125], ["Co", "16d", 0.5, 0.5, 0.5], ["Zn", "16c", 0, 0, 0], ["Zn", "48f", 0.4883, 0.125, 0.125], ["Zn", "96g", 0.0597, 0.0597, 0.3241]]}}, "values": {"formation_energy_eV_per_atom": -0.161, "energy_above_hull_meV_per_atom": 0, "cohesive_energy_eV_per_atom": 2.1, "band_gap_eV": 0.0, "states_at_fermi_level_per_eV_per_atom": 0.27, "unenhanced_sommerfeld_coefficient_mJ_per_K2_per_mol_of_atoms": 0.63, "density_g_per_cm3": 7.84, "volume_Å3_per_atom": 13.97, "magnetic_order": "none", "dimensions_of_bonding": 3, "is_polar": false, "nearest_neighbours_Å": {"Co–Zn": 2.43, "Zn–Zn": 2.54, "Zr–Zn": 2.97}, "neighbours": {"Zr": "16 Zn (4 at 2.97 and 12 at 3.01 Å)", "Co": "12 Zn (6 at 2.43 and 6 at 2.67 Å) [icosahedron]", "Zn1": "12 Zn at 2.92 Å and 2 Zr at 2.97 Å", "Zn2": "2 Co at 2.43 Å and 10 Zn (2 at 2.58, 4 at 2.64 and 4 at 2.70 Å)", "Zn3": "10 Zn at 2.54 to 2.92 Å, 1 Co at 2.67 Å and 1 Zr at 3.01 Å"}, "lowest_mixture_of_other_formulas": [{"formula": "Co2Zn11", "space_group": "I-43m", "share_of_atoms": 0.565, "formation_energy_eV_per_atom": -0.065, "structure_is_from": "the Materials Project"}, {"formula": "Zr5Zn39", "space_group": "C2/m", "share_of_atoms": 0.273, "formation_energy_eV_per_atom": -0.203, "structure_is_from": "the Materials Project"}, {"formula": "ZrZn12", "space_group": "I4/mmm", "share_of_atoms": 0.162, "formation_energy_eV_per_atom": -0.151, "structure_is_from": "Alexandria"}], "energy_above_that_mixture_meV_per_atom": -44}, "measured": ["Measured: Sommerfeld coefficient 1.08 mJ/(K²·mol of atoms) (CeCr2Al20 type, single crystal, adiabatic heat-pulse calorimetry).", "Measured: band gap 0 eV (CeCr2Al20 type, a metal, no gap)."], "notes_on_the_results": {"notes": ["The relaxed crystal is itself among the listed phases, one from the Materials Project, and the Materials Project or the COD lists a sample in its space group.", "No lower state came from starting with parallel or opposed spins. The relaxation ended with a net 0.15 μB in its cell of 46 atoms, which counts as only a trace, so the final run had no spin."]}, "run_times": {"relaxation_and_ground_state": ["The learned potential PET-OMat, first guess at the structure, which DFT may not use (46 atoms): 11 s on 4 vCPUs (AMD EPYC).", "r²SCAN single point (46 atoms, 16 k-points, spin-polarised): 43 s on 4 vCPUs (Intel Xeon).", "r²SCAN single point, 7 runs: from 10 s (46 atoms, 4×4×4 k-mesh, light settings) to 2.3 min (92 atoms, 32 k-points, spin-polarised, light settings) on 16 vCPUs (AMD EPYC), summing to 5.1 min.", "r²SCAN relaxation, 2 runs (46 atoms, 4×4×4 k-mesh, spin-polarised): 55 s (6 steps) and 71 s (5 steps) on 16 vCPUs (AMD EPYC).", "r²SCAN single point with band energies (46 atoms, 4×4×4 k-mesh, bands at 32 k-points): 28 s on 16 vCPUs (AMD EPYC).", "Together these used 2.1 vCPU-hours."]}}